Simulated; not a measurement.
{"formula": "Cs2Hg3S4", "space_group": "Ibam", "property": "refractive index and optical absorption", "method": {"name": "r²SCAN+rVV10 by independent particles, moved to HSE06's gap, without excitons, local fields, phonons or spin–orbit coupling", "program": "dft", "known_error": "In our tests on 54 crystals with direct gaps over 1.2 eV, it missed the refractive index measured below the gap by 3% on average, while Abbe numbers were about a quarter too high, and absorption near the edge was often only half the measured."}, "notes": ["If p, d or f levels of Hg form a band edge, spin–orbit coupling mixes them, which can shrink the spread between polarisations.", "The onsets share the error of HSE06's gap. In our tests on 150 semiconductors to which it gave 1 to 4 eV, HSE06 missed the measured gap by 0.3 eV on average, and was up to about 1 eV too narrow in ionic ones.", "The remaining notes are on the crystal's structure and ground state.", "The gap in r²SCAN+rVV10 is typically 20 to 30% too narrow, by our tests."], "values": {"refractive_index_at_long_wavelengths": 2.29, "electronic_permittivity": 5.22, "refractive_index_at_589_nm": 2.42, "refractive_index_at_589_nm_by_polarisation": {"along a": 2.48, "along b": 2.34, "along c": 2.42}, "birefringence_at_long_wavelengths": 0.132, "birefringence_at_589_nm": 0.141, "abbe_number": 12, "onset_of_direct_absorption_at_1_per_μm_eV": 3.05, "onset_above_band_gap_eV": 0.15, "onset_of_direct_absorption_at_10_per_μm_eV": 3.7, "direct_absorption_at_589_nm_per_μm": 0, "efficiency_of_an_ideal_solar_cell_0.5_μm_thick_by_direct_absorption_percent": 4.3}, "structure": {"cell": {"a": 6.252, "b": 11.627, "c": 14.379}, "sites": [["Cs", "8j", 0.2407, 0.3799, 0], ["Hg", "4a", 0, 0, 0.25], ["Hg", "8g", 0, 0.3431, 0.25], ["S", "16k", 0.2215, 0.1326, 0.1414]], "relaxed_in": "r²SCAN+rVV10", "starting_structure": "a measured one from the Crystallography Open Database"}, "measured": ["The measured optical gap is about 2.8 eV, at an unstated temperature, taken here to be of the form with space group Ibam (Islam et al., Chemistry of Materials, 2015).", "A measured optical gap includes the effect of vibrations, which usually narrow it, by as much as 1 eV in the widest gaps. The exciton's binding lowers it too, and only some calculations include that. It can lie above a calculated one where the gap is indirect or forbidden, or where it is read from a Tauc plot, which depends on the kind of transition that is assumed."], "ground_state": {"method": "r²SCAN+rVV10", "program": "dft", "energy_above_hull_meV_per_atom": 0, "magnetic_order": "none"}, "notes_on_the_results": {"notes": ["Every transition is moved up by 0.63 eV, which makes the least direct gap 2.90 eV, as in HSE06. That is also its band gap.", "The transition across r²SCAN+rVV10's least direct gap, at Γ, is allowed: its Kane energy 2|p|²/m is 1.27 eV, as a mean over polarisations (0.00 along a, 3.8 along b and 0.00 along c). That is summed over the 2 transitions within about 0.03 eV of the lowest.", "Some polarisation reaches 1 per μm at 2.92 eV, and at 3.22 eV all of them do, a spread of 0.30 eV. By axis, it is first reached at 3.22 eV along a, 2.92 eV along b and 3.22 eV along c.", "Up to 10 eV, the mean ε₂, smoothed by 0.1 eV, has peaks of 12 at 5.8 eV and 4.1 at 7.9 eV.", "Sunlight (AM1.5G) offers 2.5 mA/cm² above the band gap of 2.90 eV, of which a film 500 nm thick on a mirror, with no reflection at its front, absorbs 1.8. With only the radiative loss of a perfect absorber with that gap, a film's efficiency would be 4.3%."]}, "run_times": {"this_property": ["HSE06 single point with band energies (18 atoms, 24 k-points, bands at 3 k-points): 25 s on 32 vCPUs (AMD EPYC).", "r²SCAN+rVV10 single point with independent-particle optics, 2 runs (18 atoms, 45 k-points): 46 s (1 k-point for the optics, 34 empty bands) and 12 min (92 empty bands, k·p interpolation between the k-points) on 4 vCPUs (AMD EPYC).", "Together these used 64 vCPU-minutes."]}}